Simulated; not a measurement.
{"formula": "CeTe2Br2", "space_group": "C2/m", "property": "orbital make-up of the electronic states", "method": {"name": "r²SCAN+rVV10, with Löwdin's projections of the states", "program": "our DFT code", "known_error": "In our tests on 61 crystals, our DFT code and VASP agreed within 0.05 eV on a centre and 1 point on a share nine times in ten, but another choice of orbitals often changes a share by 10 to 60% of itself, and typically moves a centre by 0.1 eV, or by 0.3 for an early metal's d and 0.7 for a metal's p."}, "notes": ["Our DFT code projects the states on free atoms' orbitals, made orthogonal by Löwdin's method, and our own script averages over energy, so counts and shares are approximate.", "A shell's centre is the mean energy of the middle 80% of its filled states, over all its element's atoms, and its marks are the means around their 10% and 90% points. Its count includes its share of the bonds, so a formally empty shell has one too.", "Energies are from the valence-band top, and states are counted down to −12 eV, or −17 for Ce 5d, Te 5s, Te 5p and Br 4p. A shell may have gaps between its marks, so its centre is a mean and needn't be a level. Weight in a distant band can pull a mark far out, and the centre too.", "The shares of the highest filled and the lowest empty state are means over any states that are degenerate with them. Those within 0.3 eV can differ, since a flatter band nearby can outweigh that state.", "The rest of the states lies in shells that aren't named, such as most elements' outer s, or in no orbital, as between the atoms. Most metals' empty p shells aren't projected on, so their neighbours' counts and shares take in part of that weight.", "The d shell of Ce is wide enough to take in part of the neighbours' states, so its weight in the filled states can be too high.", "These states are calculated without spin–orbit coupling, which would split Br 4p, Ce 4f and Te 5p.", "The remaining notes are on the crystal's structure and ground state.", "r²SCAN leaves the 4f electron of trivalent Ce at the Fermi level, which can make an insulator a metal. A partly filled 4f shell has several states in r²SCAN, and a calculation can end in one that is up to 0.1 eV per atom above the lowest.", "Beside the open 4f shell of trivalent Ce, Eu or Yb, the gap in r²SCAN+rVV10 usually opens at the 4f levels, and was 4 to 8 times too narrow in our tests on five oxides.", "r²SCAN+rVV10 can choose the wrong magnetic order, or give one to a crystal that really has none."], "caution": "The crystal's structure or ground state is in some doubt; see the notes after the results.", "values": {"filled_shells": {"Ce 5d": {"electrons_per_atom": 2.0, "centre_eV": null, "lower_mark_eV": null, "upper_mark_eV": -0.8}, "Ce 4f": {"electrons_per_atom": 1.1, "centre_eV": -0.7, "lower_mark_eV": -2.5, "upper_mark_eV": 0.0}, "Te 5s": {"electrons_per_atom": 1.8, "centre_eV": -10.72, "lower_mark_eV": -12.3, "upper_mark_eV": -7.4}, "Te 5p": {"electrons_per_atom": 4.1, "centre_eV": -2.24, "lower_mark_eV": -4.7, "upper_mark_eV": -0.6}, "Br 4p": {"electrons_per_atom": 5.3, "centre_eV": -2.88, "lower_mark_eV": -3.9, "upper_mark_eV": -1.8}}, "shares_within_0.3_eV_of_the_valence_band_top_percent": {"Ce 4f": 56, "Te 5p": 35, "Ce 5d": 5, "Br 4p": 3, "the rest": 1}, "shares_within_0.3_eV_of_the_conduction_band_bottom_percent": {"Ce 4f": 47, "Te 5p": 43, "Ce 5d": 6, "Br 4p": 3, "the rest": 1}, "shares_of_the_highest_filled_state_percent": {"Ce 4f": 64, "Te 5p": 27, "Ce 5d": 5, "Br 4p": 3}, "shares_of_the_lowest_empty_state_percent": {"Ce 4f": 62, "Te 5p": 32, "Ce 5d": 3, "Br 4p": 2, "the rest": 1}}, "structure": {"cell": {"a": 7.276, "b": 14.57, "c": 7.315, "beta": 115.4}, "sites": [["Ce", "4g", 0, 0.1576, 0], ["Te", "4i", 0.1392, 0, 0.3515], ["Te", "4i", 0.3519, 0, 0.1304], ["Br", "8j", 0.2871, 0.2901, 0.2528]], "relaxed_in": "r²SCAN+rVV10", "starting_structure": "a calculated one from the Alexandria database"}, "ground_state": {"method": "r²SCAN+rVV10", "program": "our DFT code", "energy_above_hull_meV_per_atom": 116, "magnetic_order": "antiferromagnetic", "kind_of_order_is_decided_in_this_method": false}, "notes_on_the_results": {"notes": ["Part of Ce 5d lies far down, among the s bands, which pull its lower mark down to −12.0 eV, and can pull its centre too, which comes out at −3.53 eV, so neither is given as a value.", "The remaining notes are on the crystal's structure and ground state.", "The crystal's relaxation moved far from the starting structure.", "The magnetic order is undecided, since the states that were compared may fill their orbitals differently."]}, "run_times": {"this_property": ["Our DFT code, r²SCAN+rVV10 single point with density of states (20 atoms, 36 k-points, 288-point k-mesh for the density of states, spin-polarised): 6.7 min on 16 vCPUs (Intel Xeon)."]}}